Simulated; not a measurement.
{"formula": "TaNb2WSe8", "space_group": "Imm2", "property": "Bader charges", "method": {"name": "r²SCAN+rVV10, with Bader's analysis of the density", "program": "our DFT code", "known_error": "In our tests on over 100 crystals, our DFT code's and VASP's mean charges of an element differed by 0.01 e in the median, and by about 0.3 e at most, in perchlorates, where our DFT code's match a calculation with all the electrons."}, "notes": ["Sites are numbered by element in the order of the structure's list, and are given only where an element's atoms differ by 0.05 e or more.", "A Bader charge is not an oxidation state: in a salt it's usually smaller, and in an alloy it also counts how the atoms share the space.", "Our own script averages the atoms' charges, and gives any maximum of the density on a bond between two like atoms of a non-metal or metalloid to those atoms.", "Electrons between the atoms, as in an electride, count as an atom's unless the density has a maximum there.", "The values leave out spin–orbit coupling.", "The remaining notes are on the crystal's structure and ground state.", "r²SCAN+rVV10 can give a metal moments that are too large, or that the real one lacks, and can choose the wrong order."], "structure": {"cell": {"a": 3.424, "b": 25.707, "c": 5.937}, "sites": [["Ta", "2a", 0, 0, 0], ["Nb", "4d", 0, 0.2499, 0.0064], ["W", "2b", 0, 0.5, 0.0137], ["Se", "4d", 0, 0.0628, 0.344], ["Se", "4d", 0, 0.1846, 0.6735], ["Se", "4d", 0, 0.3155, 0.6739], ["Se", "4d", 0, 0.4351, 0.3379]], "relaxed_in": "r²SCAN+rVV10", "starting_structure": "a calculated one, made by putting other elements into a structure from the Materials Project or the Crystallography Open Database and relaxing it with the learned potential PET-OMat"}, "values": {"mean_charges_e": {"Ta": 1.66, "Nb": 1.51, "W": 1.17, "Se": -0.73}, "charges_of_unlike_sites_e": {"Se1": -0.67, "Se2": -0.76, "Se3": -0.76, "Se4": -0.74}, "mean_basin_volumes_Å3": {"Ta": 13.6, "Nb": 13.7, "W": 15.1, "Se": 25.7}}, "ground_state": {"method": "r²SCAN+rVV10", "program": "our DFT code", "energy_above_hull_meV_per_atom": 14, "magnetic_order": "antiferromagnetic"}, "run_times": {"this_property": ["Our DFT code, r²SCAN+rVV10 single point with Bader charges (24 atoms, 240 k-points, spin-polarised): 5.7 min on 16 vCPUs (AMD EPYC)."]}}